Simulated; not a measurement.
{"formula": "Tm2Ti2O7", "space_group": "Fd-3m", "property": "point defect", "of": {"defect": "Mn on Ti's site"}, "method": {"name": "HSE06 supercell at one k-point, with the atoms held where r²SCAN left them after a search in PBEsol, and corrected for its size", "program": "VASP 6.6.1, with our DFT code for the band gap and the permittivities, and pydefect 0.10.1 for the correction", "known_error": "Twelve levels of V to Ni in five semiconductors, none an oxide or halide, lay 0.2 eV too near the valence band on average and up to 0.75."}, "notes": ["Charges from +3 to −3 were calculated, in a supercell of 88 atoms whose images lie 10.0 Å apart. There, at one mean-value k-point, away from Γ, VASP relaxed 38 defect structures with PBEsol, and then, with r²SCAN, the best at each charge that the defect held. A relaxation stops, often at its first step in the second functional, once it is predicted to gain under 4 meV more in the first or 8 meV in the second, and that gain is counted. One that runs out of steps may have up to 50 meV left. The size correction (after Kumagai and Oba) uses a static permittivity of over 200.", "Only the nearest neighbours are listed, so longer bonds may be left out.", "The remaining notes are on the crystal's structure and ground state.", "A real form can lie above another if it is made at high pressure or temperature. DFT can also misrank two forms, as r²SCAN puts rutile above anatase, and hcp Co above bcc.", "Tm is calculated as trivalent, with its 4f electrons held in the core, so their moment and levels are left out. Its PAW file is pslibrary's, regenerated with an added f projector that was set by agreement with VASP.", "Tm's empty 4f level may really lie below the conduction band, and narrow the gap.", "The gap in r²SCAN is usually too narrow, unless a real 4f level lies inside it."], "caution": "Some of these results are doubtful; see the notes after them.", "values": {"host_band_gap_eV": 4.41, "stable_charges": null, "transition_levels": [{"charges": "+2/+1", "above_valence_band_eV": 0.06, "below_conduction_band_eV": 4.35}, {"charges": "+1/0", "above_valence_band_eV": 0.16, "below_conduction_band_eV": 4.25}, {"charges": "0/-1", "above_valence_band_eV": 2.59, "below_conduction_band_eV": 1.82}, {"charges": "-1/-2", "above_valence_band_eV": 3.21, "below_conduction_band_eV": 1.2}, {"charges": "-2/-3", "above_valence_band_eV": null, "below_conduction_band_eV": null}]}, "structure": {"origin_choice": 2, "cell": {"a": 9.996}, "sites": [["Tm", "16c", 0, 0, 0], ["Ti", "16d", 0.5, 0.5, 0.5], ["O", "8a", 0.125, 0.125, 0.125], ["O", "48f", 0.4176, 0.125, 0.125]], "relaxed_in": "r²SCAN", "starting_structure": "a calculated one from the Materials Project"}, "ground_state": {"method": "r²SCAN", "program": "our DFT code", "energy_above_hull_meV_per_atom": 16, "magnetic_order_without_4f_moments": "none"}, "notes_on_the_results": {"notes": ["VASP then ran HSE06 on seven of the defect's structures and on the perfect cell, with the atoms held. Those are the states that were stable in r²SCAN or might become so, with any other spin that lay lowest in PBEsol but that neither of the two could hold, and the hybrid hasn't tested any other charge. The valence-band top is the perfect cell's highest level, moved by r²SCAN's step from its k-point to the true top, and the gap of 4.4 eV is HSE06's by our DFT code. The 4f electrons of Tm are held in the core, so any band edge, level or trapping that they would bring is left out.", "The study in r²SCAN has these doubts. At a charge of −3, but for the move of the conduction-band bottom to HSE06's, electrons are bound hardly more deeply than in the perfect crystal, if at all, and may lie on the host. So that charge isn't counted. Whether a charge more negative than −2 is stable isn't known, since that turns on an energy that this method can't give. The hybrid ran only on its structures, so a level beside a charge of −3 isn't settled here either.", "As the Fermi level rises through the gap, the defect's charge seems to go from +2 to +1, then 0, then −1, then −2, then −3. (+2/+1) lies 0.06 eV above the valence-band top and 4.35 eV below the conduction-band bottom. (+1/0) lies 0.16 eV above the valence-band top and 4.25 eV below the conduction-band bottom. (0/−1) lies 2.59 eV above the valence-band top and 1.82 eV below the conduction-band bottom. (−1/−2) lies 3.21 eV above the valence-band top and 1.20 eV below the conduction-band bottom. (−2/−3) isn't settled, and came out 4.00 eV above the valence-band top and 0.41 eV below the conduction-band bottom.", "Counting from the valence-band top, the study from r²SCAN's energies, in the same gap, has (+3/0) at 0.64 eV; (0/−1) at 3.04 eV; (−1/−2) at 3.28 eV; (−2/−3) at 3.88 eV. Not all of that study's levels are settled.", "At a charge of +2, with one unpaired electron and 60% of the atoms' spin on one Mn, it has 6 O at 1.70 to 2.09 Å, where Ti had 6 O at 1.95 Å. At a charge of +1, with two unpaired electrons and 74% of the atoms' spin on one Mn, it has 6 O at 1.77 to 1.97 Å, where Ti had 6 O at 1.95 Å. At a charge of 0, with three unpaired electrons and 94% of the atoms' spin on one Mn, it has 6 O at 1.90 Å, where Ti had 6 O at 1.95 Å. At a charge of −1, with four unpaired electrons and 93% of the atoms' spin on one Mn, it has 6 O at 1.90 to 2.02 Å, where Ti had 6 O at 1.95 Å. At a charge of −2, with five unpaired electrons and 91% of the atoms' spin on one Mn, it has 6 O at 2.05 Å, where Ti had 6 O at 1.95 Å.", "At a charge of +1, HSE06 leaves a force of 2.1 eV/Å, net of any in the perfect cell, on an atom, so that state might gain up to some tenths of an eV by relaxing.", "Where Mn has a partly filled d or f shell, its levels are less sure, since its structures and spins come from semilocal functionals, and a hybrid too can misplace such a shell. That near the valence-band top, and at so high a charge, (+2/+1) may not lie in the gap at all, given the error of the correction for the cell's size.", "The charge +1 is stable by only 0.05 eV, which is within this method's error, so it may not be stable at all. In such a compound of Ti, HSE06's gap may be too wide as well as too narrow, and the levels' depths err with it.", "The remaining notes are on the crystal's structure and ground state.", "The crystal lies 16 meV per atom above another structure of this formula, one from the Materials Project in space group P2_1."]}, "run_times": {"this_property": ["Our DFT code, r²SCAN single point (22 atoms, 4×4×4 k-mesh): 8 s on 4 vCPUs (AMD EPYC).", "Our DFT code, HSE06 single point with band energies (22 atoms, 3×3×3 k-mesh, bands at 1 k-point): 32 s on 16 vCPUs (AMD EPYC).", "Our DFT code, r²SCAN single point with band energies (22 atoms, 4×4×4 k-mesh, bands at 4 k-points): 5 s on 4 vCPUs (AMD EPYC).", "Our DFT code, r²SCAN DFPT Γ-point phonons, permittivity and Born charges with their ground state (22 atoms, 4×4×4 k-mesh, 6×6×6 k-mesh for the field's response in a reduced basis): 6.0 min on 16 vCPUs (AMD EPYC).", "pydefect, finite-size charge corrections, 45 runs: 2 to 3 s each on 4 vCPUs, summing to 1.8 min.", "Its runs, timed or not, include those on the perfect crystal, and the semilocal search for the defect's structures."]}}